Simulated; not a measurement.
{"formula": "Tb7RuI12", "space_group": "R-3", "property": "relaxed structure and formation energy", "method": {"name": "r²SCAN+rVV10", "program": "our DFT code", "known_error": "On compounds with a large volume per atom in our tests, it missed measured formation enthalpies by 0.06 eV per atom and volumes by 1.7% on average. Its competing phases and elements may have used any of our builds. Put on one zero, their energies agreed within 0.13 meV per atom in nine of ten, but about one magnetic run in fifty ended in another state."}, "notes": ["A learned potential took the relaxation's first steps, and DFT finished it. No distortion of lower symmetry was looked for, except any that an order of spins or orbitals brings, so the crystal may be unstable against one.", "The values with spin–orbit coupling rest on a further run, with no atom moved and the spins started along c. All the others leave it out. In our tests on six compounds, our DFT code and VASP differed by 0.01 eV per atom on average in the coupling's effect on the formation energy. The coupling's change in the states at the Fermi level is from a coarse mesh of k-points, which in our tests left it up to 0.06 per eV per atom off.", "The hull is built from a list of measured and predicted phases of these elements, in the same method. Most of those were relaxed by a learned potential and then loosely by DFT, which in a few left the potential's cell as it was.", "A label such as Tb1 counts that element's sites, in the structure's order.", "Our list of phases has no other structure of this formula, so none was compared.", "Tb is calculated as trivalent, with its 4f electrons held in the core, so their moment and levels are left out. Its PAW file is pslibrary's, regenerated with an added f projector that was set by agreement with VASP.", "Holding 4f in the core leaves false steps in formation energy from one lanthanide to the next. The energy above the hull mostly cancels these steps. A frozen 4f shell overstates the lanthanides' contraction.", "Without a U, r²SCAN+rVV10 can turn an insulating oxide or halide with moments into a metal.", "Its values with spin–orbit coupling are our DFT code's without it, plus the changes that VASP finds in r²SCAN, since our DFT code can't add it with our PAW files that hold 4f electrons in the core.", "r²SCAN+rVV10 can give a metal moments that are too large, or that the real one lacks, and can choose the wrong order."], "caution": "Some of these results are doubtful; see the notes after them.", "values": {"formation_energy_eV_per_atom": -1.426, "energy_above_hull_meV_per_atom": 3, "band_gap_eV": 0.0, "states_at_fermi_level_per_eV_per_atom": 0.3, "unenhanced_sommerfeld_coefficient_mJ_per_K2_per_mol_of_atoms": 0.7, "density_g_per_cm3": 6.14, "volume_Å3_per_atom": 37.0, "magnetic_order_without_4f_moments": "ferromagnetic", "kind_of_order_is_decided_in_this_method": false, "net_moment_without_4f_moments_μB_per_formula_unit": 1.01, "formation_energy_with_spin_orbit_eV_per_atom": -1.407, "band_gap_with_spin_orbit_eV": 0.0, "states_at_fermi_level_with_spin_orbit_per_eV_per_atom": 0.31, "dimensions_of_bonding": 3, "is_polar": false, "nearest_neighbours_Å": {"Tb–Ru": 2.67, "Tb–I": 3.04}, "neighbours": {"Tb1": "6 I at 3.04 Å [TbI₆ octahedron]", "Tb2": "1 Ru at 2.67 Å, 5 I at 3.10 to 3.31 Å and 2 Tb at 3.71 Å", "Ru": "6 Tb at 2.67 Å [octahedron]", "I1": "3 Tb (1 at 3.10, 1 at 3.13 and 1 at 3.31 Å)", "I2": "3 Tb (1 at 3.04 and 2 at 3.19 Å)"}, "lowest_mixture_of_other_formulas": [{"formula": "Tb6RuI10", "space_group": "P-1", "share_of_atoms": 0.85, "formation_energy_eV_per_atom": -1.417, "structure_is_by_analogy": true}, {"formula": "TbI2", "space_group": "R3m", "share_of_atoms": 0.15, "formation_energy_eV_per_atom": -1.499, "structure_is_from": "Alexandria"}], "energy_above_that_mixture_meV_per_atom": 3}, "structure": {"cell": {"a": 15.467, "c": 10.715}, "sites": [["Tb", "3a", 0, 0, 0], ["Tb", "18f", 0.0449, 0.1609, 0.3613], ["Ru", "3b", 0, 0, 0.5], ["I", "18f", 0.0156, 0.587, 0.1622], ["I", "18f", 0.0505, 0.1804, 0.838]], "relaxed_in": "r²SCAN+rVV10", "before_relaxation": {"source": "a calculated one from the Materials Project", "space_group": "R-3", "cell": {"a": 15.697, "c": 10.877}, "sites": [["Tb", "3a", 0, 0, 0], ["Tb", "18f", 0.0439, 0.1592, 0.3635], ["Ru", "3b", 0, 0, 0.5], ["I", "18f", 0.0178, 0.5862, 0.1606], ["I", "18f", 0.0492, 0.1764, 0.8369]]}}, "notes_on_the_results": {"notes": ["The states at the Fermi level are averaged over about 0.1 eV. Its bands overlap so little that this average may be what gives it most of them, so they and the Sommerfeld coefficient are only rough.", "Through its 6 I, Tb1 shares edges with 6 Tb. Through its 5 I, Tb2 shares edges with 2 Tb, and corners with 6 Tb (Tb–I–Tb 73 to 169°). That count leaves out Ru.", "The formation energy is relative to hcp Tb (taken without spin, though weak 5d moments would lower that metal by about 20 meV per atom in r²SCAN with 4f frozen), hcp Ru and solid I₂.", "The relaxed crystal is itself among the listed phases, one from the Materials Project, and the Materials Project or the COD lists a sample in its space group.", "The magnetic order is undecided, since a rougher run with opposed spins, which are slight within the atomic spheres, ended near or below parallel spins and wasn't followed up.", "It has no gap, as the valence and conduction bands overlap, by at least 0.06 eV.", "In VASP's r²SCAN it has no gap with spin–orbit coupling, as the valence and conduction bands, of both spins together, overlap by at least 0.07 eV. Without it there is none, as they overlap by at least 0.06 eV. The two overlaps come from different k-points, so a change in them needn't all be the coupling's."]}, "run_times": {"relaxation_and_ground_state": ["The learned potential PET-OMat, first guess at the structure, which DFT may not use (20 atoms): 11 s on 4 vCPUs (Intel Xeon).", "Our DFT code, r²SCAN+rVV10 single point (20 atoms, 3×3×3 k-mesh, spin-polarised): 66 s on 4 vCPUs (Intel Xeon Platinum 8488C).", "Our DFT code, r²SCAN+rVV10 single point, 6 runs (light settings): from 9 s (20 atoms, 54 k-points) to 2.6 min (40 atoms, 32 k-points, spin-polarised) on 16 vCPUs (AMD EPYC), summing to 4.1 min.", "Our DFT code, r²SCAN+rVV10 relaxation, 2 runs (20 atoms): 34 s (162 k-points, 2 steps) and 82 s (4×4×4 k-mesh, spin-polarised, 7 steps) on 16 vCPUs (AMD EPYC).", "Our DFT code, r²SCAN+rVV10 relaxation (20 atoms, 5×5×5 k-mesh, spin-polarised, 2 steps): 5 s on one H100 GPU.", "Our DFT code, r²SCAN+rVV10 relaxation (20 atoms, 4×4×4 k-mesh, 6 steps): 2.5 min on 4 vCPUs (Intel Xeon Platinum 8488C).", "Our DFT code, r²SCAN+rVV10 single point with band energies, 5 runs (20 atoms, 5×5×5 k-mesh, spin-polarised): from 36 s (bands at 19 k-points) to 99 s (bands at 84 k-points) on 16 vCPUs (AMD EPYC), summing to 5.6 min."]}}